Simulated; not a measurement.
{"formula": "Ca3Mo2O7", "space_group": "Cmc2_1", "property": "electric field gradients and quadrupole couplings", "method": {"name": "r²SCAN+U (U = 2.7 eV on Mo)", "program": "dft", "known_error": "In our tests on 74 crystals, none a known magnet or with a U, 83 quadrupole couplings lay typically 10% from the measured ones, but small ones can be far off, and in four salts with nearly degenerate d orbitals Fe's Mössbauer splittings were mostly 1.6 to 3 times too large."}, "notes": ["The gradients are for atoms at rest. Vzz is the tensor's principal value of largest size. A coupling is the size of eQVzz/h, for the isotope's tabulated quadrupole moment Q (Stone, IAEA, INDC(NDS)-0833, 2021). A site's number counts its element's sites in the structure's order.", "The gradients are those of the magnetic state, whose order, uneven filling of the orbitals or slight distortion can give a site a gradient or an asymmetry that the structure's symmetry forbids. Where it makes a site's atoms differ, the largest is given. An NQR line leaves out the hyperfine field of that order, which would split it.", "The remaining notes are on the crystal's structure and ground state.", "The gap in r²SCAN+U may be too narrow, but a U on Mo or W can also open a gap in a crystal that is really a metal.", "r²SCAN+U can choose the wrong magnetic order, or give one to a crystal that really has none."], "caution": "Some of these results are doubtful; see the notes after them.", "structure": {"cell": {"a": 19.358, "b": 5.535, "c": 5.687}, "sites": [["Ca", "4a", 0, 0.2346, 0], ["Ca", "8b", 0.1888, 0.2424, 0.1084], ["Mo", "8b", 0.1009, 0.2514, 0.5555], ["O", "4a", 0, 0.3444, 0.5842], ["O", "8b", 0.0798, 0.0556, 0.2641], ["O", "8b", 0.1199, 0.4468, 0.843], ["O", "8b", 0.2, 0.1631, 0.5186]], "relaxed_in": "r²SCAN+U (U = 2.7 eV on Mo)", "starting_structure": "a calculated one from the Materials Project"}, "values": {"sites": {"Ca1": {"Vzz_1e21_V_per_m2": -2.12, "asymmetry": 0.02, "isotope": "43Ca", "quadrupole_coupling_size_MHz": 2.1, "highest_NQR_line_MHz": 0.449}, "Ca2": {"Vzz_1e21_V_per_m2": 2.3, "asymmetry": 0.65, "isotope": "43Ca", "quadrupole_coupling_size_MHz": 2.27, "highest_NQR_line_MHz": 0.465}, "Mo": {"Vzz_1e21_V_per_m2": -7.65, "asymmetry": 0.47, "isotope": "95Mo", "quadrupole_coupling_size_MHz": 4.07, "highest_NQR_line_MHz": 1.17}, "O1": {"Vzz_1e21_V_per_m2": -3.54, "asymmetry": 0.89, "Vzz_axis": "at 81° to its shortest bond (to Mo)", "isotope": "17O", "quadrupole_coupling_size_MHz": 2.19, "highest_NQR_line_MHz": 0.591}, "O2": {"Vzz_1e21_V_per_m2": 4.83, "asymmetry": 0.45, "Vzz_axis": "towards a neighbouring Mo", "isotope": "17O", "quadrupole_coupling_size_MHz": 2.99, "highest_NQR_line_MHz": 0.865}, "O3": {"Vzz_1e21_V_per_m2": 4.7, "asymmetry": 0.6, "Vzz_axis": "towards a neighbouring Mo", "isotope": "17O", "quadrupole_coupling_size_MHz": 2.91, "highest_NQR_line_MHz": 0.824}, "O4": {"Vzz_1e21_V_per_m2": -2.88, "asymmetry": 0.53, "Vzz_axis": "at 89° to its shortest bond (to Mo)", "isotope": "17O", "quadrupole_coupling_size_MHz": 1.78, "highest_NQR_line_MHz": 0.508}}}, "ground_state": {"method": "r²SCAN+U", "program": "dft", "energy_above_hull_meV_per_atom": 12, "magnetic_order": "antiferromagnetic"}, "notes_on_the_results": {"notes": ["By Löwdin's projections, O1's p orbital along the axis of Vzz holds 1.73 electrons, and the two across it 1.64 each on average; O2's p orbital along the axis of Vzz holds 1.59 electrons, and the two across it 1.72 each on average; O3's p orbital along the axis of Vzz holds 1.59 electrons, and the two across it 1.72 each on average. These counts move charge from anions to cations, so they compare only between sites with like neighbours, and to about 0.03 electron. In our tests an imbalance of under 0.2 electron followed the gradient poorly.", "Where the asymmetry is near 1, Vzz's sign and axis say little.", "The remaining notes are on the crystal's structure and ground state.", "The electrons with a U may settle in several states, and this is the lowest that a search found in this cell."]}, "run_times": {"this_property": ["r²SCAN+U single point with electric field gradients (24 atoms, 189 k-points, spin-polarised): 62 s on 16 vCPUs (AMD EPYC).", "r²SCAN+U single point (24 atoms, 189 k-points, spin-polarised): 82 s on 16 vCPUs (AMD EPYC).", "Together these used 38 vCPU-minutes."]}}